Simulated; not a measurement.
{"formula": "C15H19AuClN3O", "space_group": "P2_1", "property": "orbital make-up of the electronic states", "method": {"name": "r²SCAN+rVV10, with Löwdin's projections of the states", "program": "our DFT code", "known_error": "In our tests on 61 crystals, our DFT code and VASP agreed within 0.05 eV on a centre and 1 point on a share nine times in ten, but another choice of orbitals often changes a share by 10 to 60% of itself, and typically moves a centre by 0.1 eV, or by 0.3 for an early metal's d and 0.7 for a metal's p."}, "notes": ["Our DFT code projects the states on free atoms' orbitals, made orthogonal by Löwdin's method, and our own script averages over energy, so counts and shares are approximate.", "A shell's centre is the mean energy of the middle 80% of its filled states, over all its element's atoms, and its marks are the means around their 10% and 90% points. Its count includes its share of the bonds, so a formally empty shell has one too.", "Energies are from the valence-band top, and states are counted down to −12 eV. A shell may have gaps between its marks, so its centre is a mean and needn't be a level. Weight in a distant band can pull a mark far out, and the centre too.", "The shares of the highest filled and the lowest empty state are means over any states that are degenerate with them. Those within 0.3 eV can differ, since a flatter band nearby can outweigh that state.", "The rest of the states lies in shells that aren't named, such as most elements' outer s, or in no orbital, as between the atoms. Most metals' empty p shells aren't projected on, so their neighbours' counts and shares take in part of that weight.", "These states are calculated without spin–orbit coupling, which would split Au 5d.", "The remaining notes are on the crystal's structure and ground state.", "In a crystal of molecules, the gap in r²SCAN+rVV10 was typically 35 to 45% narrower than by G₀W₀ in our tests."], "caution": "Some of these results are doubtful; see the notes after them.", "structure": {"cell": {"a": 9.442, "b": 8.702, "c": 9.603, "beta": 93.91}, "sites": [["N", "2a", 0.0458, 0, 0.2066], ["N", "2a", 0.058, 0.1512, 0.1719], ["N", "2a", 0.2675, 0.0631, 0.1758], ["H", "2a", 0.0113, 0.6536, 0.2785], ["H", "2a", 0.0641, 0.8194, 0.9301], ["H", "2a", 0.0424, 0.0786, 0.8885], ["H", "2a", 0.0997, 0.0678, 0.5065], ["H", "2a", 0.159, 0.6787, 0.8432], ["H", "2a", 0.1484, 0.2171, 0.8095], ["H", "2a", 0.1628, 0.4301, 0.5838], ["H", "2a", 0.2085, 0.8323, 0.2289], ["H", "2a", 0.2597, 0.9599, 0.5206], ["H", "2a", 0.225, 0.5892, 0.3842], ["H", "2a", 0.2574, 0.1519, 0.5812], ["H", "2a", 0.2828, 0.9209, 0.9104], ["H", "2a", 0.3323, 0.4072, 0.7925], ["H", "2a", 0.3609, 0.8629, 0.7567], ["H", "2a", 0.3693, 0.057, 0.8097], ["H", "2a", 0.3837, 0.2186, 0.394], ["H", "2a", 0.4345, 0.9367, 0.1063], ["H", "2a", 0.4446, 0.1362, 0.0823], ["H", "2a", 0.4521, 0.7344, 0.3957], ["Au", "2a", 0.2625, 0.4014, 0.1163], ["C", "2a", 0.0662, 0.8523, 0.7053], ["C", "2a", 0.064, 0.7506, 0.835], ["C", "2a", 0.0802, 0.117, 0.789], ["C", "2a", 0.1638, 0.9911, 0.7168], ["C", "2a", 0.1758, 0.9493, 0.2085], ["C", "2a", 0.1964, 0.0455, 0.5717], ["C", "2a", 0.1916, 0.1945, 0.1538], ["C", "2a", 0.2626, 0.4918, 0.5887], ["C", "2a", 0.3016, 0.9551, 0.804], ["C", "2a", 0.2972, 0.5831, 0.4768], ["C", "2a", 0.3576, 0.4793, 0.7052], ["C", "2a", 0.4188, 0.0472, 0.1566], ["C", "2a", 0.4245, 0.6638, 0.4831], ["C", "2a", 0.482, 0.1537, 0.3988], ["C", "2a", 0.4859, 0.5596, 0.712], ["O", "2a", 0.01, 0.3226, 0.3975], ["Cl", "2a", 0.3452, 0.645, 0.0828]], "relaxed_in": "r²SCAN+rVV10", "starting_structure": "a measured one from the Crystallography Open Database"}, "values": {"filled_shells": {"N 2p": {"electrons_per_atom": 3.1, "centre_eV": -5.25, "lower_mark_eV": -10.6, "upper_mark_eV": -1.6}, "H 1s": {"electrons_per_atom": 0.7, "centre_eV": -5.19, "lower_mark_eV": -10.7, "upper_mark_eV": -2.4}, "Au 5d": {"electrons_per_atom": 9.5, "centre_eV": -1.88, "lower_mark_eV": -4.1, "upper_mark_eV": -0.7}, "C 2p": {"electrons_per_atom": 2.9, "centre_eV": -4.46, "lower_mark_eV": -8.9, "upper_mark_eV": -1.0}, "O 2p": {"electrons_per_atom": 4.6, "centre_eV": -3.23, "lower_mark_eV": -6.5, "upper_mark_eV": -0.1}, "Cl 3p": {"electrons_per_atom": 5.6, "centre_eV": -1.7, "lower_mark_eV": -3.6, "upper_mark_eV": -0.5}}, "shares_within_0.3_eV_of_the_valence_band_top_percent": {"C 2p": 56, "O 2p": 29, "Cl 3p": 4, "H 1s": 3, "Au 5d": 3, "N 2p": 2, "the rest": 3}, "shares_within_0.3_eV_of_the_conduction_band_bottom_percent": {"C 2p": 51, "N 2p": 14, "O 2p": 13, "H 1s": 7, "Au 5d": 1, "the rest": 13}, "shares_of_the_highest_filled_state_percent": {"O 2p": 50, "C 2p": 30, "Cl 3p": 7, "Au 5d": 4, "H 1s": 4, "N 2p": 2, "the rest": 3}, "shares_of_the_lowest_empty_state_percent": {"C 2p": 48, "N 2p": 21, "H 1s": 6, "O 2p": 4, "Au 5d": 2, "Cl 3p": 1, "the rest": 17}}, "ground_state": {"method": "r²SCAN+rVV10", "program": "our DFT code", "energy_above_hull_meV_per_atom": 201, "magnetic_order": "none"}, "notes_on_the_results": {"notes": ["What a shell has below the lowest energy that is counted, as in the 2s bands of N, O and F, is left out, so its count can be short. That limit may run through a band here, so the marks and centres of N 2p and H 1s may depend on it."]}, "run_times": {"this_property": ["Our DFT code, r²SCAN+rVV10 single point with density of states (80 atoms, 3×3×3 k-mesh, 252-point k-mesh for the density of states): 9.1 min on 16 vCPUs (Intel Xeon)."]}}